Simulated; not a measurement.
{"formula": "BaTeS2", "space_group": "Imm2", "property": "Seebeck coefficient against doping and temperature", "of": {"carriers": "holes"}, "method": {"name": "Boltzmann equation at a constant relaxation time, on HSE06's bands with spin–orbit coupling, as our own script fitted them to its levels and r²SCAN's", "program": "The DFT code and BoltzTraP2 26.3.1", "known_error": "In our only tests with gaps over 1 eV in r²SCAN, on three oxides and TiCoSb, whose gaps reach 2.2 eV, it fell short of all 14 measured coefficients, typically by a third."}, "notes": ["BoltzTraP2 interpolated the bands from 297 k-points that symmetry leaves distinct, and misses further points near the edges by about 1 meV.", "Each mass is that of one parabolic band with as many holes and the same conductivity or Seebeck coefficient.", "The values without an axis are for grains of all orientations side by side.", "While one sign of carrier conducts, the coefficient depends on how the relaxation time changes with energy, and not on its length. The second set of values has scattering in proportion to the density of states, which in doped crystals missed measurements by more, nearly always falling short, and sometimes had the wrong sign.", "Doping only moves the Fermi level in the static crystal's bands, which is crude at 10²¹ per cm³. Phonon drag and polarons are left out, and whether the crystal can be so doped or so heated isn't calculated.", "The remaining notes are on the crystal's structure and ground state.", "Without spin–orbit coupling, a narrow gap in r²SCAN+rVV10 of a compound of Sb, Te, Hg or Tl can be too wide as well as too narrow."], "caution": "Some of these results are doubtful; see the notes after them.", "structure": {"cell": {"a": 5.018, "b": 8.851, "c": 5.477}, "sites": [["Ba", "2a", 0, 0, 0], ["Te", "2b", 0, 0.5, 0.0164], ["S", "4d", 0, 0.3016, 0.3168]], "relaxed_in": "r²SCAN+rVV10", "starting_structure": "a calculated one from the Alexandria database"}, "values": {"net_doping_per_cm3": [1e+18, 1e+19, 1e+20, 1e+21], "seebeck_coefficient_microvolt_per_K": {"300 K": [443, 250, 95, 33], "600 K": [546, 350, 172, 71], "900 K": [619, 422, 236, 108]}, "seebeck_coefficient_with_scattering_by_density_of_states_microvolt_per_K": {"300 K": [386, 195, 47, -16], "600 K": [475, 278, 100, -14], "900 K": [533, 336, 148, 7]}, "seebeck_coefficient_by_axis_microvolt_per_K": {"a": {"300 K": [444, 250, 95, 34], "600 K": [546, 350, 172, 70], "900 K": [618, 421, 235, 102]}, "b": {"300 K": [445, 253, 99, 31], "600 K": [550, 354, 176, 64], "900 K": [620, 422, 235, 97]}, "c": {"300 K": [432, 240, 83, 39], "600 K": [529, 333, 156, 111], "900 K": [619, 422, 243, 171]}}, "conductivity_over_relaxation_time_1e18_per_ohm_m_s": {"300 K": [0.045, 0.44, 3.9, 22], "600 K": [0.038, 0.37, 3.4, 20], "900 K": [0.03, 0.3, 2.8, 18]}, "conductivity_over_relaxation_time_by_axis_1e18_per_ohm_m_s": {"a": {"300 K": [0.073, 0.72, 6.3, 36], "600 K": [0.062, 0.61, 5.5, 33], "900 K": [0.049, 0.49, 4.6, 29]}, "b": {"300 K": [0.045, 0.45, 4.0, 24], "600 K": [0.039, 0.39, 3.6, 22], "900 K": [0.032, 0.32, 3.0, 19]}, "c": {"300 K": [0.017, 0.16, 1.3, 4.8], "600 K": [0.013, 0.12, 1.1, 5.4], "900 K": [0.0097, 0.096, 0.86, 6.0]}}, "undoped_seebeck_coefficient_microvolt_per_K": {"900 K": 199}, "undoped_seebeck_coefficient_with_scattering_by_density_of_states_microvolt_per_K": {"900 K": 628}, "undoped_seebeck_coefficient_by_axis_microvolt_per_K": {"a": {"900 K": 538}, "b": {"900 K": 223}, "c": {"900 K": -522}}, "undoped_conductivity_over_relaxation_time_1e18_per_ohm_m_s": {"900 K": 0.00022}, "undoped_conductivity_over_relaxation_time_by_axis_1e18_per_ohm_m_s": {"a": {"900 K": 0.00028}, "b": {"900 K": 0.00022}, "c": {"900 K": 0.00014}}, "undoped_carriers_of_each_sign_per_cm3": {"900 K": 4300000000000000.0}, "fermi_level_below_the_valence_band_top_eV": {"300 K": [-0.07, -0.01, 0.1, 0.33], "600 K": [-0.2, -0.08, 0.07, 0.31], "900 K": [-0.36, -0.18, 0.01, 0.27]}, "conductivity_mass_in_electron_masses": {"300 K": [0.62, 0.63, 0.73, 1.3], "600 K": [0.74, 0.75, 0.83, 1.4], "900 K": [0.93, 0.94, 1.0, 1.5]}, "seebeck_mass_in_electron_masses": {"300 K": [0.67, 0.68, 0.73, 1.1], "600 K": [0.75, 0.76, 0.81, 1.2], "900 K": [0.88, 0.88, 0.93, 1.3]}, "highest_power_factor_over_relaxation_time_1e10_W_per_m_K2_s": {"300 K": 3.7, "600 K": 11, "900 K": 21}, "doping_at_that_power_factor_per_cm3": {"300 K": 5e+19, "600 K": 2e+20, "900 K": 1e+21}, "seebeck_coefficient_at_that_power_factor_microvolt_per_K": {"300 K": 135, "600 K": 124, "900 K": 108}, "gap_of_these_bands_eV": 1.64}, "ground_state": {"method": "r²SCAN+rVV10", "program": "dft", "energy_above_hull_meV_per_atom": 62, "magnetic_order": "none"}, "notes_on_the_results": {"notes": ["The bands are r²SCAN's, corrected by a fit to HSE06's own levels at 70 k-points. Near the edges the fit misses a point that is left out of it by about 2 meV, on average.", "The bands have a gap of 1.64 eV, against a gap of 1.08 eV in r²SCAN with spin–orbit coupling.", "Within 0.3 eV of their top, the valence bands have maxima at the zone-boundary point k = (0, 1, 0) (one valley). Here k is in the reciprocal axes of the conventional cell. Valleys with a barrier of under 15 meV between them count as one.", "The undoped values hang on the gap, and the coefficient above all on the assumption that electrons and holes have the same relaxation time. At 900 K they hold only for a perfect crystal, since a real one's defects can outnumber so few carriers. At 900 K the coefficient can be tens of μV/K off, since the sums count no state over 18 kT from the Fermi level. At 300 and 600 K the gap is too wide for the sums to give them.", "The highest power factor is sought among the dopings of 10¹⁷ to 10²¹ per cm³ that give the coefficient the carriers' own sign, and leave the Fermi level within 0.5 eV of the gap. At 900 K it is still rising at one of those limits.", "The remaining notes are on the crystal's structure and ground state.", "The crystal's relaxation moved far from the starting structure.", "The crystal's relaxation began in space group Cm with 4 atoms in the primitive cell, and ended within 0.03 Å of the higher symmetry of space group Imm2."]}, "run_times": {"this_property": ["r²SCAN single point, 2 runs (4 atoms): 5 s (72 k-points) and 13 s (300 k-points) on 4 vCPUs (AMD EPYC).", "r²SCAN single point with band energies, 3 runs (4 atoms, 72 k-points): from 7 s (bands at 15 k-points) to 24 s (bands at 147 k-points) on 4 vCPUs (AMD EPYC), summing to 42 s.", "r²SCAN+SOC single point with band energies, 3 runs (4 atoms, 72 k-points): from 10 s (bands at 91 k-points) to 15 s (bands at 58 k-points) on 16 vCPUs (Intel Xeon), summing to 37 s.", "r²SCAN+SOC single point with band energies, 2 runs (4 atoms, 72 k-points): 25 s (bands at 14 k-points) and 33 s (bands at 22 k-points) on 4 vCPUs (Intel Xeon).", "Gaussian-process model of a hybrid's correction to the bands, 3 runs: 1 s each on 4 vCPUs (AMD EPYC), summing to 3 s.", "HSE06+SOC single point with band energies, 2 runs (4 atoms, 60 k-points, light settings): 65 s (bands at 20 k-points) and 77 s (bands at 28 k-points) on 16 vCPUs (Intel Xeon).", "BoltzTraP2, band interpolation and Boltzmann transport (4 atoms, 6 bands, 297 irreducible k-points): 5 s on 4 vCPUs (AMD EPYC).", "BoltzTraP2, band interpolation and search for valleys (4 atoms, 6 bands, 297 irreducible k-points): 3 s on 4 vCPUs (AMD EPYC).", "Together these used 56 vCPU-minutes."]}}